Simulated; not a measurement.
{"formula": "Na2CaP4O12", "space_group": "P4/nbm", "property": "large polarons", "method": {"name": "r²SCAN, by Fröhlich's model and Feynman's solution of it, from the band masses, the Born charges and the vibrations at Γ", "program": "dft", "known_error": "In our tests on six simple semiconductors and halides, the electrons' coupling lay within 20% of the value that follows from measurements in five (listed by Devreese, arXiv:cond-mat/0004497) and was half of it in CuCl (whose measured phonon we took from memory), and holes, edges of d or f bands and compounds of Pb, Bi or Po weren't tested."}, "notes": ["Masses are in electron masses, at the polar phonons' energy from each band edge, and α is the Fröhlich coupling. The model leaves out short-range forces, which can trap a carrier whatever its α.", "The remaining notes are on the crystal's structure and ground state.", "The gap in r²SCAN is typically 20 to 30% too narrow, by our tests."], "caution": "Some of these results are doubtful; see the notes after them.", "structure": {"origin_choice": 2, "cell": {"a": 9.645, "c": 4.95}, "sites": [["Na", "4e", 0, 0, 0], ["Ca", "2a", 0.25, 0.25, 0], ["P", "8l", 0.5319, 0.25, 0.5], ["O", "8m", 0.1369, 0.8631, 0.3712], ["O", "16n", 0.0436, 0.1889, 0.2672]], "relaxed_in": "r²SCAN", "starting_structure": "a measured one from the Crystallography Open Database"}, "values": {"electron_frohlich_coupling": 2.97, "electron_polaron_binding_meV": 184, "electron_polaron_mass_m_e": 0.95, "hole_frohlich_coupling": 5.6, "hole_polaron_binding_meV": null, "hole_polaron_mass_m_e": null, "mean_longitudinal_polar_phonon_meV": 60}, "ground_state": {"method": "r²SCAN", "program": "dft", "energy_above_hull_meV_per_atom": 0, "magnetic_order": "none"}, "notes_on_the_results": {"notes": ["ε∞ is 2.50 and ε₀ is 6.92, and 1/ε∞ − 1/ε₀, as a mean over directions, is 0.256. The longitudinal polar modes that screen most lie between 25 and 160 meV. One mean stands for them only roughly.", "Electrons, at Γ: the conductivity mass is 0.51, and α uses ⟨√m⟩² = 0.52. Summed over the polar modes, α is 2.97, and with a mean phonon of 59 meV the length √(ħ/2mω) is 11.2 Å. The polaron is bound by 184 meV, and its mass is 0.95.", "Holes, at Γ: the conductivity mass is 1.8, and α uses ⟨√m⟩² = 1.8. Summed over the polar modes, α is 5.60, and with a mean phonon of 60 meV the length √(ħ/2mω) is 5.9 Å. The polaron is bound by 370 meV, and its mass is 10. The polaron's binding and mass count as no value, since so strongly coupled a carrier may well trap itself and hop, which a large polaron's model doesn't describe."]}, "run_times": {"this_property": ["r²SCAN DFPT Γ-point phonons, permittivity and Born charges with their ground state (38 atoms, 24 k-points, further k-points of its own for the field's response): 68 s on 16 vCPUs (AMD EPYC).", "r²SCAN single point with band energies (38 atoms, 24 k-points, bands at 49 k-points): 11 s on 16 vCPUs (AMD EPYC).", "Together these used 21 vCPU-minutes."]}}